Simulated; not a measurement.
{"series": "Knocking O, kicked with any ligands of its own, off amorphous HfO₂, along the normal", "what_changes": "the face and its ending, and with them the slab", "about": "These values are gathered from the members' own records, and the series may have further members that aren't given here. A pair of members is compared in the methods that have both. The methods disagree on it if two put it in opposite orders, each by more than any stated margin, and it's otherwise too close to tell if one is within that margin. Signs are counted likewise. A percentage is null where the mean size is within the margin. Agreement between methods doesn't show that they're right.", "quantities": [{"quantity": "the least kick that takes it off, in eV", "methods_and_checks": ["Molecular dynamics in r²SCAN in VASP, on few k-points, with each threshold found to within 3%. Where surfaces are compared, each has one site, chosen for its few bonds to the host, and beside a foreign atom if any is. It needn't be the easiest site. A group's atoms all get the same velocity, and the threshold for a recoil of just one of them could be quite different. A sample was searched again in other functionals. Three thresholds in r²SCAN were checked against electron-beam damage. A threshold's largest part is the energy to free an atom, which was checked by 24 elements' cohesive energies, without zero-point or spin–orbit terms. In r²SCAN those are a mean of 0.36 eV (6%) off, and the differences between elements 0.51 eV (25%), of which 94% have the right sign. The three thresholds meet the marks that were set beforehand, and those differences miss theirs, of 20%. Neither check has a surface of this sort, so it's unchecked."], "members": [{"member": "a rearranged form of amorphous HfO₂ with F: O from atom 88, with 2 bonds to Hf", "r²SCAN": 12.6}, {"member": "amorphous HfO₂ with 6.7 OH per nm²: OH from atom 102, with 1 bond to Hf", "note": "Its own record lists doubts.", "r²SCAN": 6.56}, {"member": "bare amorphous HfO₂: O from atom 71, with 2 bonds to Hf", "r²SCAN": 10.2}]}, {"quantity": "the frozen removal energy, in eV", "methods_and_checks": ["In VASP, on few k-points. The energy to take the kicked atoms far away with every atom frozen, theirs and the slab's, as single points on the r²SCAN structure. The slab and the free atoms are each neutral, and each the lowest that a few starting spins led to. The other methods start from r²SCAN's electronic states, and only rVV10 has long-range dispersion. Nothing relaxes, so it's more than a desorption energy. It can't be measured."], "members": [{"member": "a rearranged form of amorphous HfO₂ with F: O from atom 88, with 2 bonds to Hf", "r²SCAN": 10.15, "r²SCAN+rVV10": 10.2, "PBEsol": 10.48, "RPBE": 9.55, "HSE06": 9.84}, {"member": "amorphous HfO₂ with 6.7 OH per nm²: OH from atom 102, with 1 bond to Hf", "note": "Its own record lists doubts.", "r²SCAN": 5.93, "r²SCAN+rVV10": 5.99, "PBEsol": 6.2, "RPBE": 5.51, "HSE06": 5.81}, {"member": "bare amorphous HfO₂: O from atom 71, with 2 bonds to Hf", "r²SCAN": 9.57, "r²SCAN+rVV10": 9.62, "PBEsol": 9.9, "RPBE": 9.02, "HSE06": 9.27}], "agreement": {"margin": 0.1, "all methods": {"on_each_member's_sign": {"agree": 3, "disagree": 0}, "on_each_pair's_order": {"agree": 3, "disagree": 0}}, "r²SCAN+rVV10 against r²SCAN": {"on_each_member's_sign": {"agree": 3, "disagree": 0}, "on_each_pair's_order": {"agree": 3, "disagree": 0}, "mean_difference": 0.0533, "mean_absolute_difference_as_percent_of_the_mean_size": 0.6, "mean_absolute_difference_in_changes_between_members_as_percent_of_their_mean_size": 0.2}, "PBEsol against r²SCAN": {"on_each_member's_sign": {"agree": 3, "disagree": 0}, "on_each_pair's_order": {"agree": 3, "disagree": 0}, "mean_difference": 0.31, "mean_absolute_difference_as_percent_of_the_mean_size": 3.6, "mean_absolute_difference_in_changes_between_members_as_percent_of_their_mean_size": 1.4}, "RPBE against r²SCAN": {"on_each_member's_sign": {"agree": 3, "disagree": 0}, "on_each_pair's_order": {"agree": 3, "disagree": 0}, "mean_difference": -0.523, "mean_absolute_difference_as_percent_of_the_mean_size": 6.1, "mean_absolute_difference_in_changes_between_members_as_percent_of_their_mean_size": 4.3}, "HSE06 against r²SCAN": {"on_each_member's_sign": {"agree": 3, "disagree": 0}, "on_each_pair's_order": {"agree": 3, "disagree": 0}, "mean_difference": -0.243, "mean_absolute_difference_as_percent_of_the_mean_size": 2.8, "mean_absolute_difference_in_changes_between_members_as_percent_of_their_mean_size": 4.5}}}]}